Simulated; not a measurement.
{"formula": "KAmS2", "space_group": "R-3m", "property": "magnetic ground state among collinear orders", "method": {"name": "r²SCAN+rVV10", "program": "dft", "known_error": "On compounds of Ce, Yb and the actinides in our tests, it told rightly whether a magnet has a net moment or is an antiferromagnet in 29 of 41, and gave moments to 30 of 43 that have no magnetic order."}, "notes": ["The moments are spins alone, and a site's is that within a sphere whose radius is about 0.4 of its atom's shortest bond.", "The values with spin–orbit coupling rest on a further run, with no atom moved and the spins started along c. All the others leave it out.", "The polarisation is averaged over about 0.1 eV.", "Nearly all the compounds of Am from which the hull is built are copies of like elements' compounds, so a missing competing phase is likelier than usual.", "A partly filled 5f shell has several states in r²SCAN, and a calculation can end in one that is up to 0.1 eV per atom above the lowest, with another gap and another ranking of the magnetic orders. In our tests against measurement, r²SCAN bound trivalent americium too weakly, by about 0.8 eV for each Am atom, and tetravalent by 0.4. So it can make americium divalent where it really isn't.", "The moments on americium are the spins alone, without the orbital moment. In trivalent americium, the usual kind, the orbital moment cancels the spin, so americium may really have no moment.", "r²SCAN+rVV10 can give a metal moments that are too large, or that the real one lacks, and can choose the wrong order."], "caution": "Some of these results are doubtful; see the notes after them.", "values": {"magnetic_order": "ferromagnetic", "kind_of_order_is_decided_in_this_method": false, "net_moment_μB_per_formula_unit": 6.0, "magnetisation_T": 0.66, "site_moments_μB": {"Am": 5.88, "S": -0.12}, "spin_polarisation_at_fermi_level_percent": 100, "whole_band_gap_of_the_insulating_spin_eV": 3.64, "with_spin_orbit": {"sizes_of_spin_moments_μB": {"Am": 5.67}, "net_spin_moment_μB_per_formula_unit": 5.84}, "without_it_on_the_same_k_points": {"sizes_of_spin_moments_μB": {"Am": 5.87}, "net_spin_moment_μB_per_formula_unit": 6.0}, "list_of_orders": [{"order": "parallel spins", "energy_meV_per_magnetic_atom": 0}, {"order": "spins opposed in none of the Am–Am pairs at 4.15 Å, none at 7.18 Å and all at 7.55 Å", "energy_meV_per_magnetic_atom": 0.5}, {"order": "spins opposed in 1/3 of the Am–Am pairs at 4.15 Å, 2/3 at 7.18 Å and 1/6 at 7.55 Å", "energy_meV_per_magnetic_atom": 37}, {"order": "spins opposed in 2/3 of the Am–Am pairs at 4.15 Å, 2/3 at 7.18 Å and 1/3 at 7.55 Å", "energy_meV_per_magnetic_atom": 52}]}, "structure": {"cell": {"a": 4.146, "c": 21.493}, "sites": [["K", "3a", 0, 0, 0], ["Am", "3b", 0, 0, 0.5], ["S", "6c", 0, 0, 0.2347]], "relaxed_in": "r²SCAN+rVV10", "starting_structure": "a guess, made by putting other elements into another crystal's structure, with its cell estimated from like compounds, by learned potentials and a fit to DFT's volumes"}, "ground_state": {"method": "r²SCAN+rVV10", "program": "dft", "energy_above_hull_meV_per_atom": 0}, "notes_on_the_results": {"notes": ["By their coarse meshes of k-points, the list's energies can be several meV off.", "The magnetic order is undecided, since the lowest states are too close to rank with confidence. One of them has opposed spins and no net moment, and the values are for another.", "This is the lowest state found from ten collinear starts. The list's distances and energies, per Am, are from rougher runs with fewer k-points, on the structure relaxed from parallel spins. With the full k-points, and relaxed only where that promised a gain, the best other state lies 0.8 meV per Am higher. The list leaves out further states, from +52 up.", "It is a half-metal, with its gap in the minority spin. r²SCAN puts the filled 5f levels of americium too high and the empty ones too low, which can close a gap, and then makes its magnetic order and spin polarisation unreliable."]}}